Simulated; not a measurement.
{"formula": "AlTi3N4", "space_group": "Pm-3m", "property": "optical response and colour of a metal", "method": {"name": "r²SCAN", "program": "dft", "known_error": "In our tests on 21 metals, its reflectance near 633 nm missed the measured one by 4 percentage points in the median, but by 19 to 28 in copper, TiN and AuAl₂, and in an earlier test by 38 in VN."}, "notes": ["The spectrum is that of independent particles, without local fields or spin–orbit coupling. The free electrons' damping isn't calculated, but taken as 0.1 eV. The transitions between bands are smeared by 0.1 eV, and their lifetimes, which would smooth peaks and dips, are left out.", "A reflectance is a flat surface's at normal incidence, and the colour is that of its mirror reflection in daylight. They and ε are means over polarisations. The film is free-standing and has that mean ε, and the sunlight is AM1.5G. The sphere is far smaller than the wavelength, and a value for a range is a mean over photon energy. The dip is the lowest clear local minimum from 390 to 750 nm, and its place is only rough.", "The lowest plasmon is taken as the first energy at which ε₁ rises through zero with an ε₂ under 2, or under 5 if that zero is sharp. The strongest peak of energy loss can lie far higher. Over 8 eV ε₁ often grazes zero, so the plasmon can be many eV wide, and another zero could have counted. Its energy hasn't been tested against measurement."], "values": {"unscreened_plasma_energy_of_free_electrons_eV": 6.71, "lowest_plasmon_eV": 13.04, "interband_onset_eV": null, "reflectance_percent": {"450 nm": 14, "550 nm": 43, "633 nm": 76, "650 nm": 80}, "permittivity_at_633_nm": {"ε1": -5.3, "ε2": 2.1}, "dip_in_reflectance": {"wavelength_nm": 460, "reflectance_percent": 13}, "interband_ε2": {"0.5 eV": 17, "0.75 eV": 7.8, "1 eV": 8.4, "1.25 eV": 4.0, "1.5 eV": 2.3, "2 eV": 1.5, "3 eV": 2.9, "5 eV": 7.3}, "plasmonic_quality_−ε1/ε2_at_633_nm": 2.5, "colour_CIELAB": {"L*": 74, "a*": 19, "b*": 49, "C*": 52}, "sunlight_absorbed_by_an_opaque_piece_percent": 32, "daylight_through_a_10_nm_film_percent": 77, "absorption_of_a_small_sphere_in_water_um2_per_um3": {"400 to 700 nm": 41, "700 to 1350 nm": 3.4}, "mean_interband_ε2_from_800_to_2500_nm": 6.8}, "structure": {"cell": {"a": 4.201}, "sites": [["Al", "1a", 0, 0, 0], ["Ti", "3c", 0, 0.5, 0.5], ["N", "1b", 0.5, 0.5, 0.5], ["N", "3d", 0.5, 0, 0]], "relaxed_in": "r²SCAN", "starting_structure": "an ordered model of a disordered alloy, made by putting other elements into a structure from the Materials Project or the Crystallography Open Database and relaxing it with the learned potential PET-OMat"}, "ground_state": {"method": "r²SCAN", "program": "dft", "energy_above_hull_meV_per_atom": 169, "magnetic_order": "none"}, "notes_on_the_results": {"notes": ["The mean ε₁ first rises through zero at 2.45 eV, but with an ε₂ of 2.3 that is too damped to count as a plasmon. With such a loss a zero counts only if its width is under a fifth of its energy, and this one's width is 0.61 eV. The lowest zero that is sharp, or has little loss, is the plasmon at 13.04 eV.", "Up to 8 eV, the mean ε₂ of the transitions between bands has a local peak of 9.0 at 6.2 eV. It is already over 1 at 0.3 eV, the lowest energy that is looked at, so no onset is given. A clear window, in which it stays under 1 just above the plasmon, is looked for only where the plasmon lies under 5 eV.", "Between 0.5 and 5 eV, a small sphere of it in water absorbs with its most prominent peak at 2.09 eV, where its cross-section for each volume is 107 μm² per μm³ and ε is −3.5 + 2.1i. The sphere's plasmon needs ε₁ near −3.5 and a small ε₂."]}, "run_times": {"this_property": ["r²SCAN single point with independent-particle optics (8 atoms, 864 k-points, 42 empty bands): 2.1 min on 4 vCPUs (AMD EPYC)."]}}